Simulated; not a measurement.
{"material": "amorphous SiO₂/largely crystalline HfO₂ with an oxide layer of Ho, at 3.6×10¹⁴ cations/cm²", "family": "thinner and thicker dipole layers between amorphous silica and largely crystalline hafnia", "design": {"dopant": "Ho", "codopant": null, "share": 50, "cations": 4}, "added_cations_1e14_per_cm2": {"Ho": 3.63}, "method": "Learned potentials made this structure. NEP89 quenched the two films, and PET-MAD relaxed them, and then, with every mass set to 25 u, melted the middle of the stack at 5000 K, held it at 3200 K for 4.5 ps, cooled it to 1400 K in 9 ps and then to 100 K, and relaxed it. r²SCAN in our DFT code at 500 eV (PAW, Γ point, dipole correction) then relaxed it for up to 12 steps, towards 0.12 eV/Å. Atoms tagged 0 stayed where the potentials put them, and those tagged 2 moved as one body. The undoped stacks' and crystalline oxides' values were calculated beforehand in our DFT code, with the same PAW files. A threshold shift is the vacuum step of a blank, which is the same stack with a layer of HfO₂, less this stack's. The learned potential is poor for open 4f shells, so it melted Y in place of Ho, and only the DFT relaxation tells the two apart. There Ho is trivalent, with its 4f electrons held in the core, so their levels are left out of the gap. The blank's layer has as many cations as this one. What HSE06 adds to the blank is taken from a blank with eight. No cell was tested for whether bonds still join the silica to the hafnia.", "check_against_measurements": "At this dose the method failed its check. With La, Al and Y, mean shifts from the blank were 0.165 V off, where predicting no shift gives 0.166, though the three came out in the measured order. From the stack with no layer, which wasn't the check's zero, they were 0.05 V off. The measured values were interpolated or scaled from other doses, and the other elements and quantities are unchecked at this one. No measured shift was compared for Ho.", "limits": "There is no silicon channel, gate metal or fixed charge, and the layer was put at the interface by hand. The potentials have no explicit long-range electrostatics. PET-MAD's energies favour large dipoles more than r²SCAN's do, so it probably exaggerates differences between layers. The slab's free faces can set its gap. The melt's height is fixed by an assumed volume for each oxide, which the added thickness mostly repeats.", "note": "This is one small glass. Its step scatters from glass to glass by 0.6 to 1.2 V, depending on the layer, so only the mean of many is a prediction. A state's shares are as our DFT code divides it among the atoms, and another division would give other shares.", "caution": "Some of these results are doubtful; see the notes after them.", "zero_of_the_shifts": "The blank only adds HfO₂ to HfO₂, which should shift nothing, yet its vacuum step lies 0.21 ± 0.05 V from that of the stack with no layer, for an unknown cause. So the zero of these shifts is unsure by about that much, and those from the blank were mostly more negative than the measured ones. This layer's mean shift is negative from the blank and positive from the stack with no layer, so the calculation doesn't show which way it moves a threshold.", "threshold_shift_of_all_cells_V": {"mean": -0.063, "standard_error": 0.062, "cells": 128, "mean_from_the_stack_with_no_layer": 0.15}, "r2SCAN": {"vacuum_step_hafnia_less_silica_eV": -0.844, "slab_gap_eV": 4.211, "highest_filled_state_shares": {"Si": 0.0, "O": 0.95, "Hf": 0.05, "Ho": 0.0}, "lowest_empty_state_shares": {"Si": 0.01, "O": 0.47, "Hf": 0.46, "Ho": 0.06}, "threshold_shift_V": -0.477, "largest_force_left_eV_per_angstrom": 0.076, "dopants": {"Ho": {"effective_coordination_number": 5.24, "oxygen_bond_angstrom": 2.244, "share_of_its_oxygens_on_Si": 0.44, "share_of_its_oxygens_on_Hf": 0.67}}, "Si_O_Si_bridges": 43, "oxygens_on_one_Si": 10, "O_O_bonds": 0}, "structure_from_the_learned_potentials": {"cell_angstrom": [10.5, 10.5, 28.0], "elements": "Si Si O O O O Si Si O Si Si Si O O Si O O O O O Si Si Si O Si Si O O Si Si O Si O O O O O Si Si O O O O O O O O O O O Si O Si O O O Si O O O Si O O O O O O O O Si Si O O O O O Hf Hf Hf O O O Hf O O O O O Hf O Hf O Hf O O O O Hf O O Hf O Hf Hf Hf O O Hf Hf O Hf O O O O O Hf O O O O O Hf Hf Hf O Hf O Hf O O O O O O Hf O O O O O Hf O Hf O Ho O O Ho Ho Ho O O O", "tags": "1110111010001000001010101001111100010000111001100100101001011110011001011121111112121222212121211222122211121122221211122121211222111122222211211111111111", "positions_angstrom": [[0.056, 0.343, 11.276], [8.23, 0.966, 9.241], [1.883, 5.698, 9.585], [2.651, 1.291, 7.264], [9.873, 10.015, 12.462], [4.653, 9.455, 13.735], [1.195, 0.655, 15.501], [8.625, 1.405, 6.154], [8.497, 6.808, 12.293], [2.862, 2.906, 7.194], [1.826, 6.92, 8.547], [10.411, 3.842, 6.105], [0.604, 6.032, 15.327], [6.499, 3.457, 7.428], [7.624, 4.631, 7.472], [4.256, 3.054, 6.273], [7.015, 5.874, 6.648], [8.949, 10.359, 5.732], [6.142, 6.076, 11.486], [7.37, 8.236, 5.606], [5.001, 9.631, 12.145], [3.783, 0.12, 7.301], [2.772, 4.423, 10.0], [3.461, 9.398, 6.27], [7.128, 7.34, 11.509], [7.291, 8.768, 8.812], [8.755, 1.414, 7.798], [3.959, 1.781, 13.772], [5.284, 1.954, 12.869], [8.306, 3.818, 10.13], [5.316, 0.704, 11.757], [5.022, 5.062, 12.142], [2.096, 7.242, 5.401], [6.136, 8.044, 7.922], [7.091, 1.838, 5.668], [6.281, 2.464, 18.951], [9.135, 4.276, 7.017], [0.604, 6.722, 5.888], [6.324, 7.329, 6.459], [3.176, 3.6, 8.653], [0.058, 1.899, 11.915], [6.344, 8.646, 12.115], [7.671, 2.326, 9.955], [7.843, 4.937, 9.036], [9.776, 2.42, 5.523], [7.623, 7.861, 10.08], [1.769, 8.29, 9.437], [1.421, 3.504, 6.688], [3.222, 7.095, 7.724], [5.495, 3.477, 12.359], [3.409, 7.758, 6.246], [8.639, 8.682, 7.853], [8.785, 5.222, 12.704], [4.869, 7.239, 5.737], [3.8, 9.101, 11.173], [10.0, 7.893, 5.623], [8.78, 8.806, 6.205], [1.574, 10.491, 10.689], [7.026, 10.352, 9.06], [9.935, 3.71, 10.07], [0.327, 3.411, 11.392], [4.582, 5.807, 13.5], [1.872, 3.523, 11.007], [5.224, 0.85, 7.077], [3.758, 9.966, 8.762], [10.339, 4.495, 12.578], [4.002, 4.933, 10.882], [0.204, 5.249, 5.268], [0.657, 6.54, 7.506], [2.718, 9.506, 9.996], [5.748, 2.313, 6.556], [9.507, 0.369, 10.021], [0.92, 8.022, 17.017], [3.456, 9.971, 18.652], [7.913, 2.484, 22.727], [9.004, 2.31, 18.436], [7.44, 5.864, 17.483], [4.993, 4.094, 18.604], [1.799, 5.984, 16.918], [3.702, 2.487, 19.036], [3.327, 4.547, 17.441], [2.663, 5.988, 22.72], [10.067, 7.814, 18.614], [10.354, 2.486, 22.67], [10.47, 10.19, 15.1], [7.915, 5.982, 22.722], [2.656, 9.487, 22.724], [10.308, 7.739, 20.713], [9.059, 7.736, 22.299], [7.991, 4.281, 11.648], [6.472, 9.483, 21.199], [0.966, 2.51, 19.087], [9.06, 0.733, 22.302], [0.958, 6.055, 18.822], [7.585, 4.23, 20.91], [6.35, 7.26, 16.499], [6.264, 4.142, 16.956], [3.806, 0.735, 22.3], [5.058, 0.734, 20.715], [7.588, 0.731, 20.914], [2.395, 2.643, 17.548], [5.059, 7.733, 20.713], [3.806, 7.736, 22.297], [3.809, 4.236, 22.301], [10.262, 0.642, 18.66], [6.318, 9.664, 18.917], [8.791, 4.38, 16.959], [1.223, 5.988, 21.194], [7.098, 9.17, 17.05], [8.928, 5.96, 18.955], [6.473, 5.982, 21.198], [7.586, 7.735, 20.912], [5.058, 4.234, 20.716], [10.31, 0.735, 20.714], [0.802, 9.433, 19.15], [10.355, 5.988, 22.667], [4.771, 0.581, 15.182], [3.285, 7.25, 16.4], [0.865, 4.055, 17.067], [2.336, 7.739, 20.905], [2.338, 0.738, 20.908], [6.173, 5.748, 19.024], [6.472, 2.481, 21.2], [7.569, 2.545, 17.021], [1.22, 9.488, 21.194], [8.511, 5.128, 14.258], [4.998, 0.711, 18.559], [10.35, 9.488, 22.669], [1.223, 2.487, 21.196], [2.661, 2.487, 22.725], [4.84, 9.372, 16.394], [3.993, 1.591, 16.752], [8.943, 9.734, 18.094], [2.585, 10.271, 15.341], [5.097, 9.483, 22.667], [9.06, 4.232, 22.297], [5.103, 2.483, 22.673], [5.105, 5.987, 22.673], [7.908, 9.484, 22.732], [2.337, 4.237, 20.91], [8.745, 2.161, 15.444], [10.034, 4.213, 18.628], [10.309, 4.233, 20.711], [2.798, 9.157, 17.063], [1.22, 2.198, 15.109], [8.567, 0.471, 14.027], [6.499, 0.774, 16.75], [8.743, 7.516, 17.016], [4.876, 7.46, 14.905], [9.884, 7.989, 15.221], [10.178, 3.918, 15.116], [7.914, 9.266, 15.145], [1.227, 0.736, 17.193], [6.406, 1.377, 13.967]]}, "structure_after_r2SCAN": {"cell_angstrom": [10.5, 10.5, 28.0], "elements": "Si Si O O O O Si Si O Si Si Si O O Si O O O O O Si Si Si O Si Si O O Si Si O Si O O O O O Si Si O O O O O O O O O O O Si O Si O O O Si O O O Si O O O O O O O O Si Si O O O O O Hf Hf Hf O O O Hf O O O O O Hf O Hf O Hf O O O O Hf O O Hf O Hf Hf Hf O O Hf Hf O Hf O O O O O Hf O O O O O Hf Hf Hf O Hf O Hf O O O O O O Hf O O O O O Hf O Hf O Ho O O Ho Ho Ho O O O", "tags": "1110111010001000001010101001111100010000111001100100101001011110011001011121111112121222212121211222122211121122221211122121211222111122222211211111111111", "positions_angstrom": [[0.072, 0.32, 11.223], [8.223, 0.968, 9.235], [1.889, 5.705, 9.59], [2.651, 1.291, 7.264], [9.895, 9.939, 12.36], [4.678, 9.334, 13.648], [1.251, 0.498, 15.336], [8.625, 1.405, 6.154], [8.506, 6.75, 12.241], [2.862, 2.906, 7.194], [1.826, 6.92, 8.547], [10.411, 3.842, 6.105], [0.665, 5.884, 15.173], [6.499, 3.457, 7.428], [7.624, 4.631, 7.472], [4.256, 3.054, 6.273], [7.015, 5.874, 6.648], [8.949, 10.359, 5.732], [6.19, 5.962, 11.345], [7.37, 8.236, 5.606], [4.995, 9.521, 12.063], [3.783, 0.12, 7.301], [2.765, 4.415, 9.994], [3.461, 9.398, 6.27], [7.143, 7.245, 11.43], [7.291, 8.768, 8.812], [8.755, 1.414, 7.798], [4.036, 1.679, 13.665], [5.345, 1.839, 12.741], [8.3, 3.797, 10.114], [5.318, 0.578, 11.64], [5.095, 4.955, 12.062], [2.096, 7.242, 5.401], [6.136, 8.044, 7.922], [7.091, 1.838, 5.668], [6.339, 2.299, 18.77], [9.135, 4.276, 7.017], [0.604, 6.722, 5.888], [6.324, 7.329, 6.459], [3.176, 3.6, 8.653], [0.06, 1.858, 11.894], [6.314, 8.518, 12.027], [7.642, 2.317, 9.941], [7.843, 4.937, 9.036], [9.776, 2.42, 5.523], [7.668, 7.828, 10.038], [1.736, 8.301, 9.399], [1.421, 3.504, 6.688], [3.222, 7.095, 7.724], [5.547, 3.358, 12.213], [3.409, 7.758, 6.246], [8.639, 8.682, 7.853], [8.818, 5.181, 12.681], [4.869, 7.239, 5.737], [3.76, 9.004, 11.129], [10.0, 7.893, 5.623], [8.78, 8.806, 6.205], [1.59, 10.506, 10.634], [7.026, 10.352, 9.06], [9.924, 3.654, 10.031], [0.324, 3.362, 11.351], [4.726, 5.687, 13.441], [1.863, 3.487, 10.965], [5.224, 0.85, 7.077], [3.758, 9.966, 8.762], [10.363, 4.452, 12.532], [3.997, 4.895, 10.871], [0.204, 5.249, 5.268], [0.657, 6.54, 7.506], [2.707, 9.49, 9.966], [5.748, 2.313, 6.556], [9.519, 0.387, 9.98], [0.966, 7.859, 16.845], [3.503, 9.82, 18.506], [7.966, 2.315, 22.55], [9.069, 2.137, 18.26], [7.497, 5.698, 17.298], [5.058, 3.932, 18.428], [1.871, 5.837, 16.745], [3.756, 2.333, 18.881], [3.387, 4.399, 17.294], [2.716, 5.819, 22.543], [10.128, 7.638, 18.449], [10.408, 2.317, 22.492], [10.522, 10.016, 14.98], [7.968, 5.813, 22.545], [2.709, 9.318, 22.547], [10.361, 7.57, 20.536], [9.112, 7.566, 22.122], [8.021, 4.223, 11.647], [6.526, 9.314, 21.022], [1.022, 2.347, 18.909], [9.113, 0.564, 22.124], [1.013, 5.895, 18.65], [7.639, 4.061, 20.733], [6.406, 7.114, 16.343], [6.324, 3.977, 16.777], [3.86, 0.566, 22.122], [5.112, 0.564, 20.538], [7.641, 0.562, 20.736], [2.46, 2.493, 17.399], [5.112, 7.564, 20.536], [3.86, 7.567, 22.119], [3.862, 4.066, 22.124], [10.324, 0.472, 18.489], [6.383, 9.509, 18.752], [8.859, 4.205, 16.796], [1.276, 5.819, 21.016], [7.17, 9.015, 16.902], [8.977, 5.789, 18.776], [6.526, 5.813, 21.021], [7.64, 7.566, 20.734], [5.112, 4.065, 20.539], [10.363, 0.566, 20.537], [0.859, 9.261, 18.97], [10.409, 5.818, 22.49], [4.849, 0.453, 15.048], [3.339, 7.124, 16.233], [0.929, 3.898, 16.891], [2.39, 7.57, 20.728], [2.391, 0.569, 20.731], [6.23, 5.582, 18.84], [6.525, 2.312, 21.022], [7.633, 2.394, 16.862], [1.273, 9.319, 21.017], [8.57, 5.097, 14.236], [5.05, 0.542, 18.399], [10.404, 9.319, 22.492], [1.276, 2.318, 21.019], [2.715, 2.318, 22.548], [4.89, 9.245, 16.271], [4.053, 1.442, 16.608], [9.007, 9.577, 17.918], [2.643, 10.125, 15.175], [5.151, 9.314, 22.49], [9.113, 4.063, 22.12], [5.157, 2.314, 22.496], [5.158, 5.818, 22.496], [7.961, 9.315, 22.555], [2.391, 4.068, 20.733], [8.814, 2.029, 15.282], [10.097, 4.05, 18.455], [10.362, 4.064, 20.534], [2.828, 9.032, 16.914], [1.246, 2.039, 14.943], [8.63, 0.326, 13.935], [6.579, 0.617, 16.569], [8.8, 7.358, 16.856], [4.933, 7.356, 14.804], [9.943, 7.834, 15.098], [10.24, 3.772, 14.991], [7.982, 9.114, 15.002], [1.305, 0.565, 17.03], [6.484, 1.246, 13.804]]}, "notes_on_the_results": {"known_limit": "Where our DFT code holds a lanthanide's 4f shell in the core, it uses pslibrary's PAW files with an added f projector. That projector was set by agreement with VASP, so a repeat in VASP isn't wholly independent. "}, "run_times": ["melt and quench of 2 cells with the learned potential PET-MAD, 64 runs (154 atoms): 1,901 to 5,498 s each on 4 vCPUs (AMD EPYC, Intel Xeon).", "r²SCAN relaxation in our DFT code, 128 runs (154 atoms): 103 to 530 s each on 16 vCPUs (AMD EPYC, Intel Xeon).", "HSE06 single point in our DFT code, 4 runs (154 atoms): 610 to 1,066 s each on 16 vCPUs (AMD EPYC, Intel Xeon)."]}